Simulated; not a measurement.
{"material": "amorphous Al₀.₆La₀.₄O₁.₅ on GaN", "family": "amorphous insulators on GaN and silicon carbide", "design": {"channel": "GaN", "host": "Al", "guest": "La", "share": 0.4, "nitrogen": 0}, "what": "one cell of amorphous Al₀.₆La₀.₄O₁.₅", "formula": "Al25La17O63", "method": "Quenched from the melt with the learned potential PET-MAD, which also gave the vibrations, and relaxed with its cell in r²SCAN (our DFT code). The gap with vibrations is from one snapshot, so its difference from the gap at rest is noisy. A gap is at Γ. It passes over one filled level for every 20 anions, and up to as many empty ones that are spread over fewer than ten atoms. The optical permittivity is from r²SCAN in VASP.", "check_against_measurements": {"summary": "Barriers for holes were compared with 18 photoemission values from three groups, mostly of simple oxides on GaN. A change of insulator within one group's values was 0.63 eV off, against 1.03 eV for predicting no change, but among the metal oxides alone it was hardly better than predicting no change. Barriers for electrons failed the same check (1.6 eV off, no better than no change), and oxynitrides, the interface's own dipole and the other properties are unchecked.", "properties": {"barrier for holes": {"bar": "missed, with an error in a change of 0.63 eV, where 0.5 was allowed and predicting no change gives 1.03", "least_change_taken_as_resolved": "0.65 eV"}}, "failed": {"barrier for electrons": "an error in a change of 1.63 eV, against a bar of 0.50 and 1.60 for predicting no change"}}, "known_limit": "Against 12 measured cases on GaN and SiC, ten of this method's conduction edges were within about 0.8 eV, as often high as low. MgO's was about 3 eV too low, and that of an oxide of Al and Ti 1.5 eV too high. So a change in the barrier for electrons between insulators was no better than predicting none.", "caveats": ["By our own rule, a cell is partly crystallised if its cations' strongest Bragg peak is over half a perfect crystal's. Glassy ones have 0.15 to 0.4 of it, and some lie between.", "The hybrid's gaps of these glasses can miss those of real films by about 2 eV either way. Silica's is 9.9 eV against a measured 8.9 (Afanas'ev and Stesmans, 2000), and MgO's barriers on GaN are 2.3 eV for holes and 0.1 for electrons, against a measured 1.2 and 2.8 (Supardan and colleagues, 2019)."], "quench_ps": 13.8, "partly_crystallised": false, "density_g_cm3": 4.502, "optical_permittivity_zz": 3.282, "gap_ev": {"r2scan": 4.212, "hse06": 5.279, "dielectric_dependent_pbe0": 6.525, "dielectric_dependent_pbe0_with_vibrations": 6.293}, "cations": {"Al": {"anions_around": 4.12, "median_bond_angstrom": 1.774}, "La": {"anions_around": 7.0, "median_bond_angstrom": 2.515}}, "largest_force_left_ev_angstrom": 0.044, "structure_from_learned_potential": {"lattice_angstrom": [[11.443, 0.0, 0.0], [0.0, 11.443, 0.0], [0.0, 0.0, 11.443]], "sites_fractional": [["O", 0.7505, 0.2753, 0.6935], ["Al", 0.3599, 0.9705, 0.2496], ["Al", 0.7807, 0.9058, 0.7704], ["La", 0.29, 0.8135, 0.4647], ["Al", 0.8166, 0.6898, 0.5746], ["O", 0.1744, 0.9708, 0.5264], ["O", 0.5353, 0.8086, 0.9583], ["Al", 0.2326, 0.4985, 0.3044], ["O", 0.2983, 0.6178, 0.8383], ["O", 0.9679, 0.6414, 0.224], ["Al", 0.2077, 0.5093, 0.8955], ["O", 0.1241, 0.4603, 0.7738], ["O", 0.9152, 0.2387, 0.1544], ["Al", 0.7603, 0.4239, 0.9767], ["O", 0.09, 0.5311, 0.9924], ["O", 0.1013, 0.758, 0.8891], ["O", 0.2359, 0.6287, 0.2292], ["O", 0.7469, 0.8048, 0.6543], ["O", 0.4861, 0.6025, 0.175], ["Al", 0.8315, 0.5915, 0.1791], ["O", 0.8189, 0.4574, 0.834], ["O", 0.6281, 0.0661, 0.4899], ["Al", 0.8377, 0.9337, 0.348], ["O", 0.3221, 0.446, 0.9746], ["O", 0.5685, 0.4834, 0.4231], ["O", 0.9639, 0.875, 0.2719], ["O", 0.7494, 0.5287, 0.2924], ["La", 0.0476, 0.3928, 0.1272], ["O", 0.874, 0.0172, 0.7212], ["O", 0.086, 0.7212, 0.4459], ["O", 0.3597, 0.0495, 0.9547], ["Al", 0.7239, 0.464, 0.4295], ["La", 0.6068, 0.0846, 0.2698], ["La", 0.9435, 0.6352, 0.8669], ["O", 0.914, 0.0686, 0.9617], ["O", 0.9212, 0.9747, 0.4765], ["O", 0.8074, 0.0872, 0.3204], ["O", 0.9717, 0.2246, 0.3833], ["La", 0.4746, 0.6003, 0.9604], ["O", 0.0746, 0.3568, 0.5767], ["Al", 0.3194, 0.327, 0.0634], ["La", 0.0909, 0.0423, 0.3484], ["O", 0.2751, 0.3742, 0.2108], ["O", 0.4331, 0.9085, 0.5943], ["O", 0.7841, 0.2713, 0.9458], ["O", 0.7754, 0.3214, 0.4267], ["La", 0.5519, 0.1571, 0.9378], ["Al", 0.0826, 0.315, 0.4307], ["O", 0.4215, 0.1404, 0.6186], ["La", 0.8028, 0.143, 0.5455], ["Al", 0.9742, 0.0804, 0.8257], ["Al", 0.233, 0.7514, 0.8111], ["O", 0.8353, 0.8107, 0.8802], ["O", 0.7345, 0.698, 0.132], ["Al", 0.4338, 0.4184, 0.4581], ["La", 0.6252, 0.7123, 0.3128], ["O", 0.4548, 0.2616, 0.0873], ["Al", 0.4045, 0.8914, 0.9965], ["O", 0.2013, 0.2242, 0.399], ["O", 0.8383, 0.7468, 0.429], ["Al", 0.3939, 0.2726, 0.6906], ["La", 0.7147, 0.8755, 0.0358], ["O", 0.9499, 0.6645, 0.6545], ["O", 0.6991, 0.2677, 0.218], ["O", 0.0931, 0.4441, 0.344], ["La", 0.6183, 0.4421, 0.7003], ["Al", 0.4819, 0.0389, 0.5215], ["O", 0.6501, 0.9668, 0.8237], ["O", 0.7033, 0.8936, 0.2783], ["Al", 0.8315, 0.1602, 0.0486], ["O", 0.4653, 0.9569, 0.1371], ["O", 0.6165, 0.4514, 0.0015], ["Al", 0.2435, 0.0961, 0.0538], ["Al", 0.3127, 0.2398, 0.2989], ["La", 0.5632, 0.4041, 0.2042], ["Al", 0.1125, 0.3154, 0.7204], ["Al", 0.8363, 0.2402, 0.2961], ["Al", 0.9711, 0.735, 0.3456], ["O", 0.2943, 0.1141, 0.2071], ["O", 0.2472, 0.2451, 0.7331], ["O", 0.4221, 0.0226, 0.3798], ["La", 0.5388, 0.8095, 0.7422], ["Al", 0.3686, 0.6989, 0.2008], ["O", 0.9869, 0.2396, 0.786], ["O", 0.6991, 0.0807, 0.0716], ["La", 0.1237, 0.5671, 0.5788], ["O", 0.4328, 0.3926, 0.6064], ["O", 0.3279, 0.7737, 0.0706], ["O", 0.7508, 0.5524, 0.5535], ["O", 0.1965, 0.2416, 0.0302], ["Al", 0.8464, 0.3059, 0.8035], ["O", 0.4977, 0.2899, 0.803], ["O", 0.3106, 0.5096, 0.4346], ["O", 0.4405, 0.2975, 0.3586], ["O", 0.431, 0.7795, 0.3163], ["La", 0.0216, 0.8781, 0.6238], ["O", 0.0969, 0.0098, 0.7738], ["O", 0.5674, 0.6138, 0.7783], ["La", 0.2835, 0.0257, 0.7273], ["La", 0.119, 0.7993, 0.1062], ["O", 0.8613, 0.4875, 0.0702], ["O", 0.147, 0.9829, 0.0701], ["O", 0.3436, 0.8551, 0.8415], ["O", 0.2033, 0.7514, 0.6586], ["O", 0.2288, 0.8954, 0.283]]}, "structure_after_r2scan": {"lattice_angstrom": [[11.53, 0.282, -0.016], [0.282, 11.314, -0.151], [-0.016, -0.151, 11.441]], "sites_fractional": [["O", 0.7452, 0.2764, 0.6836], ["Al", 0.3774, 0.9594, 0.2512], ["Al", 0.7776, 0.9034, 0.7747], ["La", 0.2844, 0.7933, 0.4568], ["Al", 0.8198, 0.6834, 0.5776], ["O", 0.1756, 0.9613, 0.5225], ["O", 0.5315, 0.8016, 0.9511], ["Al", 0.2421, 0.5211, 0.3102], ["O", 0.2846, 0.6106, 0.8393], ["O", 0.9629, 0.607, 0.2399], ["Al", 0.2036, 0.5012, 0.9002], ["O", 0.1147, 0.4527, 0.7809], ["O", 0.8978, 0.2535, 0.1351], ["Al", 0.7544, 0.4255, 0.9731], ["O", 0.091, 0.5341, 0.0013], ["O", 0.0973, 0.7627, 0.8924], ["O", 0.2401, 0.6608, 0.2471], ["O", 0.7442, 0.8008, 0.6574], ["O", 0.4871, 0.6136, 0.1762], ["Al", 0.8246, 0.583, 0.1836], ["O", 0.8093, 0.4597, 0.8306], ["O", 0.6319, 0.0629, 0.4837], ["Al", 0.8505, 0.9388, 0.3369], ["O", 0.3247, 0.4327, 0.9659], ["O", 0.5772, 0.4517, 0.4532], ["O", 0.9692, 0.8556, 0.2667], ["O", 0.7342, 0.528, 0.2942], ["La", 0.0469, 0.3945, 0.1427], ["O", 0.8684, 0.0096, 0.7189], ["O", 0.0875, 0.7143, 0.4502], ["O", 0.3473, 0.0456, 0.9629], ["Al", 0.7298, 0.4565, 0.4308], ["La", 0.6157, 0.0983, 0.2638], ["La", 0.9441, 0.626, 0.8714], ["O", 0.9118, 0.0624, 0.9545], ["O", 0.9272, 0.9767, 0.468], ["O", 0.831, 0.094, 0.3086], ["O", 0.0044, 0.2565, 0.3279], ["La", 0.4642, 0.5937, 0.9542], ["O", 0.0679, 0.3445, 0.5785], ["Al", 0.3149, 0.3323, 0.0759], ["La", 0.0968, 0.0437, 0.3342], ["O", 0.2682, 0.4124, 0.202], ["O", 0.4433, 0.8971, 0.5732], ["O", 0.7721, 0.2701, 0.9319], ["O", 0.8081, 0.321, 0.4287], ["La", 0.5424, 0.1624, 0.9343], ["Al", 0.0978, 0.3178, 0.4305], ["O", 0.4244, 0.1331, 0.6215], ["La", 0.8004, 0.1397, 0.5414], ["Al", 0.9698, 0.0746, 0.8195], ["Al", 0.2278, 0.7515, 0.8117], ["O", 0.8271, 0.8053, 0.8856], ["O", 0.7384, 0.7053, 0.1446], ["Al", 0.4306, 0.4187, 0.4617], ["La", 0.6349, 0.729, 0.318], ["O", 0.4543, 0.263, 0.0935], ["Al", 0.4039, 0.8937, 0.9913], ["O", 0.2108, 0.2084, 0.4187], ["O", 0.8437, 0.7403, 0.4341], ["Al", 0.3848, 0.2693, 0.6918], ["La", 0.6992, 0.8755, 0.0358], ["O", 0.9531, 0.6579, 0.6566], ["O", 0.6938, 0.2777, 0.2399], ["O", 0.1243, 0.4615, 0.3844], ["La", 0.6057, 0.4382, 0.6813], ["Al", 0.4899, 0.0336, 0.5201], ["O", 0.6444, 0.9675, 0.8275], ["O", 0.7133, 0.9051, 0.2788], ["Al", 0.8268, 0.1623, 0.0349], ["O", 0.481, 0.9566, 0.1322], ["O", 0.6125, 0.4542, 0.01], ["Al", 0.2367, 0.0988, 0.066], ["Al", 0.3377, 0.1873, 0.3411], ["La", 0.55, 0.4122, 0.207], ["Al", 0.1043, 0.307, 0.7222], ["Al", 0.8479, 0.2484, 0.2859], ["Al", 0.9736, 0.7187, 0.3484], ["O", 0.3005, 0.108, 0.2114], ["O", 0.2418, 0.2353, 0.7345], ["O", 0.4239, 0.0522, 0.3775], ["La", 0.54, 0.8064, 0.7388], ["Al", 0.3715, 0.7152, 0.2003], ["O", 0.9786, 0.234, 0.7809], ["O", 0.6977, 0.0895, 0.0677], ["La", 0.1308, 0.5564, 0.5868], ["O", 0.4009, 0.3916, 0.6057], ["O", 0.3268, 0.7847, 0.0692], ["O", 0.7491, 0.553, 0.5525], ["O", 0.1925, 0.2481, 0.0466], ["Al", 0.8378, 0.307, 0.7956], ["O", 0.4951, 0.2931, 0.7953], ["O", 0.339, 0.5427, 0.4278], ["O", 0.4324, 0.3001, 0.3578], ["O", 0.439, 0.8099, 0.3061], ["La", 0.0205, 0.8692, 0.6147], ["O", 0.094, 0.0031, 0.7658], ["O", 0.5517, 0.6091, 0.772], ["La", 0.2754, 0.0167, 0.7067], ["La", 0.1177, 0.8073, 0.1008], ["O", 0.8565, 0.4917, 0.062], ["O", 0.13, 0.0007, 0.0971], ["O", 0.3406, 0.8516, 0.8359], ["O", 0.2039, 0.7506, 0.6583], ["O", 0.2391, 0.9013, 0.2857]]}, "run_times": ["r²SCAN and HSE06 on the channel's crystal in our DFT code (4 atoms): 11 s on 16 vCPUs (Intel Xeon).", "melt, quench and vibrations of the glass with PET-MAD, 6 runs (105 atoms): 1,071 to 1,302 s each on 4 vCPUs (Intel Xeon).", "r²SCAN relaxation of the glass in our DFT code, 6 runs (105 atoms): 210 to 512 s each on 16 vCPUs (AMD EPYC, Intel Xeon).", "levels of the glass in our DFT code, once with HSE06 and twice with dielectric-dependent PBE0, 6 runs (105 atoms): 208 to 375 s each on 16 vCPUs (AMD EPYC).", "melt and quench of the insulator on the channel with PET-MAD, 10 runs (292 atoms): 674 to 2,848 s each on 16 vCPUs (AMD EPYC, Intel Xeon).", "r²SCAN relaxation of the stack in our DFT code, 10 runs (382 atoms): 507 to 1,416 s each on 16 vCPUs (AMD EPYC, Intel Xeon)."]}